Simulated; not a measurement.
{"formula": "SrZnF4", "space_group": "Cmc2_1", "property": "band gap", "method": {"name": "HSE06, without phonons or spin–orbit coupling, but for the values that name the coupling", "program": "dft"}, "notes": ["HSE06's band edges were sought on its k-mesh, at points where the ground state's bands lie at or near their edges, and where its own levels pointed to a narrower gap. So a place that symmetry doesn't fix is usually taken from those bands, and is only rough.", "Coordinates of k are in the reciprocal axes of the conventional cell."], "structure": {"cell": {"a": 4.013, "b": 14.542, "c": 5.621}, "sites": [["Sr", "4a", 0, 0.1598, 0], ["Zn", "4a", 0, 0.415, 0.0525], ["F", "4a", 0, 0.0856, 0.5807], ["F", "4a", 0, 0.2966, 0.2541], ["F", "4a", 0, 0.3338, 0.7694], ["F", "4a", 0, 0.4624, 0.4048]], "relaxed_in": "r²SCAN", "starting_structure": "a calculated one from the Alexandria database"}, "values": {"band_gap_eV": 6.88, "gap_type": "indirect", "valence_top_at": "near k = (0.5, 0.5, 0.17)", "conduction_bottom_at": "Γ", "least_direct_gap_eV": 7.15, "least_direct_gap_at": "Γ", "band_gap_with_spin_orbit_eV": 6.87}, "ground_state": {"method": "r²SCAN", "program": "dft", "energy_above_hull_meV_per_atom": 15, "band_gap_eV": 5.14, "magnetic_order": "none"}, "notes_on_the_results": {"notes": ["The gap with spin–orbit coupling is HSE06's, less the 0.01 eV that the coupling takes from the gap in r²SCAN on this structure."], "on_the_method": {"known_error": "In our tests on 19 halides to which it gave over 6 eV, HSE06 was 2 eV narrower than the measured gap on average."}}, "run_times": {"this_property": ["HSE06 single point with band energies (12 atoms, 36 k-points, bands at 1 k-point): 12 s on 16 vCPUs (AMD EPYC).", "r²SCAN+SOC single point with band energies (12 atoms, 60 k-points, with a search for the band edges over many further k-points): 23 s on 16 vCPUs (AMD EPYC).", "Together these used 9.3 vCPU-minutes.", "Of these, the runs added for a study of the band edges with spin–orbit coupling (methods run: r²SCAN+SOC) used 6.1 vCPU-minutes.", "A calculation may also rest on runs that weren't added for it."]}}